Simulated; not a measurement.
{"material": "amorphous SiO₂/largely crystalline HfO₂ with an oxide layer of 75% Ti and 25% Dy", "family": "dipole layers between amorphous silica and largely crystalline hafnia", "design": {"dopant": "Dy", "codopant": "Ti", "share": 75}, "added_cations_1e14_per_cm2": {"Dy": 1.81, "Ti": 5.44}, "method": "Learned potentials made this structure. NEP89 quenched the two films, and PET-MAD relaxed them, and then, with every mass set to 25 u, melted the middle of the stack at 5000 K, held it at 3200 K for 4.5 ps, cooled it to 1400 K in 9 ps and then to 100 K, and relaxed it. r²SCAN in our DFT code at 500 eV (PAW, Γ point, dipole correction) then relaxed it for up to 12 steps, towards 0.12 eV/Å. Atoms tagged 0 stayed where the potentials put them, and those tagged 2 moved as one body. The undoped stacks' and crystalline oxides' values were calculated beforehand in our DFT code, with the same PAW files. A threshold shift is the vacuum step of a blank, which is the same stack with a layer of HfO₂, less this stack's. The learned potential is poor for open 4f shells, so it melted Y in place of Dy, and only the DFT relaxation tells the two apart. There Dy is trivalent, with its 4f electrons held in the core, so their levels are left out of the gap.", "check_against_measurements": "This method missed its check: for six elements, differences between mean shifts were 0.32 V off, where 0.25 was allowed and predicting no change gives 0.44. That supports a large change's direction, and not its size. The other quantities are unchecked. Measured with Dy alone, in other stacks: about −0.25 V from a 1 nm cap, of which an unknown share reached the interface (Van Elshocht et al., Journal of Vacuum Science and Technology B 27, 209, 2009). Measured with Ti alone, in other stacks: about +0.25 V for 1 nm of its oxide (Maeng et al., Applied Physics Letters 96, 082905, 2010).", "limits": "There is no silicon channel, gate metal or fixed charge, and the layer was put at the interface by hand. The potentials have no explicit long-range electrostatics. PET-MAD's energies favour large dipoles more than r²SCAN's do, so it probably exaggerates differences between layers. The slab's free faces can set its gap. The melt's height is fixed by an assumed volume for each oxide, which the added thickness mostly repeats.", "note": "This is one small glass. Its step scatters from glass to glass by 0.6 to 1.2 V, depending on the layer, so only the mean of many is a prediction. A state's shares are as our DFT code divides it among the atoms, and another division would give other shares.", "caution": "Some of these results are doubtful; see the notes after them.", "zero_of_the_shifts": "The blank only adds HfO₂ to HfO₂, which should shift nothing, yet its vacuum step lies 0.26 ± 0.05 V from that of the stack with no layer, for an unknown cause. So the zero of these shifts is unsure by about that much, and those from the blank were mostly more negative than the measured ones. This layer's mean shift is negative from the blank and positive from the stack with no layer, so the calculation doesn't show which way it moves a threshold.", "threshold_shift_of_all_cells_V": {"mean": -0.011, "standard_error": 0.064, "cells": 127, "mean_from_the_stack_with_no_layer": 0.257}, "r2SCAN": {"vacuum_step_hafnia_less_silica_eV": -2.046, "slab_gap_eV": 2.68, "highest_filled_state_shares": {"O": 0.95, "Si": 0.04, "Hf": 0.0, "Ti": 0.0, "Dy": 0.01}, "lowest_empty_state_shares": {"O": 0.2, "Si": 0.01, "Hf": 0.03, "Ti": 0.76, "Dy": 0.0}, "threshold_shift_V": 0.658, "largest_force_left_eV_per_angstrom": 0.61, "dopants": {"Dy": {"effective_coordination_number": 4.85, "oxygen_bond_angstrom": 2.249, "share_of_its_oxygens_on_Si": 0.45, "share_of_its_oxygens_on_Hf": 0.36}, "Ti": {"effective_coordination_number": 4.09, "oxygen_bond_angstrom": 1.848, "share_of_its_oxygens_on_Si": 0.27, "share_of_its_oxygens_on_Hf": 0.5}}, "Si_O_Si_bridges": 43, "oxygens_on_one_Si": 10, "O_O_bonds": 0}, "structure_from_the_learned_potentials": {"cell_angstrom": [10.5, 10.5, 29.0], "elements": "O O O Si O O Si Si O O O O O O Si O O Si Si O O O Si O O Si Si Si Si O O O Si Si O O O O O O O O O Si O Si O O O O O O Si Si Si O Si O Si O Si O O Si O Si Si O O O O O O O Hf O O O Hf O O O Hf O O O O Hf Hf Hf O Hf Hf Hf O Hf Hf O Hf O Hf Hf O O O Hf Hf O O O O O Hf O O O Hf O O O Hf Hf O Hf O Hf Hf O O O O O O O O O Hf O O O O O O O O O Ti O O Ti O O O O Dy O O Ti Ti Ti Dy O O O O Ti O", "tags": "00101011101100111000011000001111010101111000110011001100011111110000110021212221121112122211212111211121221221111212221222212111111222112222121211111111111111111111111", "positions_angstrom": [[1.993, 1.491, 8.872], [4.124, 2.274, 7.476], [2.472, 9.187, 13.255], [9.264, 4.665, 5.951], [8.201, 0.205, 10.413], [5.684, 2.677, 5.444], [4.523, 9.613, 9.556], [3.726, 4.342, 10.896], [10.204, 0.296, 12.15], [8.797, 4.752, 7.506], [6.294, 6.552, 11.364], [0.902, 5.641, 9.531], [2.145, 7.383, 7.936], [10.11, 0.345, 8.628], [7.584, 5.72, 10.942], [9.791, 8.244, 12.804], [3.684, 3.249, 9.726], [0.971, 0.713, 7.865], [4.201, 2.12, 5.87], [4.209, 0.537, 5.508], [8.827, 8.846, 5.961], [5.519, 1.254, 13.031], [8.564, 0.774, 8.97], [0.707, 1.694, 6.582], [6.186, 9.282, 5.94], [2.077, 8.446, 6.703], [9.853, 7.606, 6.271], [4.667, 9.713, 6.328], [5.892, 10.326, 12.382], [3.752, 7.442, 14.844], [8.024, 4.72, 12.124], [7.241, 4.832, 9.574], [0.854, 7.152, 8.9], [9.143, 3.559, 12.321], [7.365, 2.613, 7.575], [4.712, 3.875, 12.057], [4.688, 10.034, 7.917], [3.918, 7.32, 12.114], [0.394, 6.136, 12.053], [0.519, 8.084, 10.263], [3.022, 9.781, 10.03], [10.065, 7.369, 7.897], [2.804, 2.816, 5.297], [7.881, 3.848, 8.493], [5.475, 10.284, 10.788], [10.131, 3.253, 15.243], [1.689, 9.894, 7.308], [1.978, 3.761, 7.574], [8.764, 6.811, 10.678], [4.134, 5.694, 10.137], [3.549, 8.567, 6.028], [7.71, 10.076, 7.964], [3.785, 8.303, 13.418], [0.832, 4.965, 11.026], [2.926, 2.761, 8.443], [8.186, 3.61, 5.278], [1.425, 3.113, 6.188], [4.99, 8.049, 9.642], [8.669, 0.58, 11.927], [1.036, 2.506, 15.533], [4.826, 6.974, 10.827], [8.383, 2.152, 12.277], [2.502, 4.942, 16.052], [10.07, 7.401, 11.457], [9.304, 6.249, 5.535], [7.235, 2.443, 5.953], [7.643, 9.903, 6.354], [7.726, 0.898, 5.662], [8.662, 2.473, 9.296], [10.25, 3.772, 11.135], [0.268, 4.088, 5.618], [0.856, 7.983, 5.719], [8.306, 4.874, 23.669], [9.373, 8.365, 19.903], [1.762, 3.121, 23.293], [6.473, 1.499, 16.314], [8.304, 1.374, 23.665], [0.291, 10.122, 21.908], [9.677, 8.371, 22.194], [1.499, 1.395, 19.86], [6.808, 8.357, 19.824], [0.289, 3.123, 21.906], [5.362, 8.336, 18.331], [1.084, 10.212, 18.031], [8.747, 2.755, 18.051], [3.014, 10.129, 21.71], [1.534, 8.408, 19.695], [1.763, 10.122, 23.296], [1.763, 6.62, 23.289], [7.014, 6.622, 23.297], [3.45, 1.46, 16.9], [2.583, 3.196, 19.587], [4.429, 8.374, 22.192], [2.617, 10.157, 19.565], [3.057, 8.374, 23.662], [7.828, 10.127, 19.654], [2.667, 6.729, 19.562], [3.869, 6.738, 17.847], [7.01, 3.121, 23.294], [1.574, 5.018, 19.688], [7.91, 6.56, 19.654], [0.061, 5.022, 18.167], [0.614, 1.373, 23.722], [6.79, 4.817, 19.912], [3.057, 4.871, 23.66], [9.677, 1.372, 22.194], [10.49, 1.398, 18.462], [5.866, 8.376, 23.722], [5.539, 3.121, 21.904], [4.025, 1.453, 19.845], [9.324, 1.354, 20.102], [3.655, 3.667, 17.934], [5.051, 1.203, 18.004], [3.016, 6.624, 21.706], [4.146, 8.241, 20.059], [5.541, 6.624, 21.907], [4.424, 1.371, 22.194], [0.616, 4.875, 23.719], [8.605, 6.608, 14.937], [8.265, 10.122, 21.711], [7.012, 10.122, 23.294], [9.675, 4.872, 22.194], [8.307, 8.372, 23.667], [7.688, 2.972, 19.747], [0.616, 8.369, 23.72], [5.269, 4.847, 18.417], [10.456, 8.527, 18.153], [9.696, 8.877, 15.99], [9.903, 4.459, 16.335], [6.438, 10.09, 17.991], [9.373, 4.949, 19.869], [8.264, 6.622, 21.711], [0.291, 6.621, 21.9], [5.865, 4.872, 23.719], [0.979, 3.155, 18.167], [1.151, 6.792, 17.8], [4.428, 4.872, 22.19], [5.863, 1.371, 23.72], [3.01, 3.118, 21.707], [3.056, 1.374, 23.67], [4.114, 4.948, 20.065], [8.261, 3.126, 21.71], [3.964, 9.837, 18.121], [5.543, 10.123, 21.901], [6.18, 3.034, 18.24], [8.858, 2.201, 15.525], [4.164, 2.429, 13.073], [6.409, 6.522, 18.204], [2.786, 1.664, 12.386], [7.512, 2.962, 16.584], [1.07, 7.068, 15.099], [9.032, 10.29, 18.002], [9.917, 3.772, 13.737], [2.245, 4.434, 11.518], [7.733, 10.085, 16.092], [8.981, 6.676, 17.842], [5.181, 9.189, 13.321], [7.619, 6.505, 16.406], [10.029, 7.729, 14.575], [2.588, 6.651, 16.051], [1.766, 10.411, 11.657], [7.513, 10.216, 12.764], [6.719, 1.254, 19.936], [6.847, 4.738, 16.398], [6.727, 8.117, 16.35], [2.758, 2.983, 16.142], [3.871, 3.026, 14.799]]}, "structure_after_r2SCAN": {"cell_angstrom": [10.5, 10.5, 29.0], "elements": "O O O Si O O Si Si O O O O O O Si O O Si Si O O O Si O O Si Si Si Si O O O Si Si O O O O O O O O O Si O Si O O O O O O Si Si Si O Si O Si O Si O O Si O Si Si O O O O O O O Hf O O O Hf O O O Hf O O O O Hf Hf Hf O Hf Hf Hf O Hf Hf O Hf O Hf Hf O O O Hf Hf O O O O O Hf O O O Hf O O O Hf Hf O Hf O Hf Hf O O O O O O O O O Hf O O O O O O O O O Ti O O Ti O O O O Dy O O Ti Ti Ti Dy O O O O Ti O", "tags": "00101011101100111000011000001111010101111000110011001100011111110000110021212221121112122211212111211121221221111212221222212111111222112222121211111111111111111111111", "positions_angstrom": [[1.993, 1.491, 8.872], [4.124, 2.274, 7.476], [2.496, 9.355, 13.029], [9.264, 4.665, 5.951], [8.229, 0.15, 10.419], [5.684, 2.677, 5.444], [4.524, 9.611, 9.518], [3.684, 4.355, 10.914], [10.141, 0.467, 12.268], [8.797, 4.752, 7.506], [6.264, 6.586, 11.329], [0.943, 5.664, 9.52], [2.145, 7.383, 7.936], [10.11, 0.345, 8.628], [7.525, 5.753, 10.829], [9.49, 8.434, 12.438], [3.6, 3.234, 9.779], [0.971, 0.713, 7.865], [4.201, 2.12, 5.87], [4.209, 0.537, 5.508], [8.827, 8.846, 5.961], [5.261, 1.19, 13.057], [8.554, 0.759, 8.967], [0.707, 1.694, 6.582], [6.186, 9.282, 5.94], [2.077, 8.446, 6.703], [9.853, 7.606, 6.271], [4.667, 9.713, 6.328], [5.805, 10.36, 12.311], [3.545, 7.465, 14.579], [8.02, 4.79, 12.014], [7.148, 4.81, 9.526], [0.854, 7.152, 8.9], [9.109, 3.596, 12.134], [7.365, 2.613, 7.575], [4.621, 3.855, 12.111], [4.688, 10.034, 7.917], [3.816, 7.323, 11.943], [0.24, 6.241, 11.974], [0.498, 8.143, 10.19], [3.037, 9.772, 10.006], [10.065, 7.369, 7.897], [2.804, 2.816, 5.297], [7.881, 3.848, 8.493], [5.495, 10.315, 10.716], [9.64, 3.437, 15.035], [1.689, 9.894, 7.308], [1.978, 3.761, 7.574], [8.696, 6.805, 10.439], [4.196, 5.628, 10.08], [3.549, 8.567, 6.028], [7.71, 10.076, 7.964], [3.709, 8.351, 13.197], [0.812, 5.051, 11.022], [2.926, 2.761, 8.443], [8.186, 3.61, 5.278], [1.425, 3.113, 6.188], [4.993, 8.05, 9.569], [8.62, 0.662, 11.909], [0.257, 2.437, 15.69], [4.808, 6.965, 10.728], [8.259, 2.245, 12.078], [1.788, 5.137, 15.496], [9.934, 7.459, 11.252], [9.304, 6.249, 5.535], [7.235, 2.443, 5.953], [7.643, 9.903, 6.354], [7.726, 0.898, 5.662], [8.649, 2.456, 9.304], [10.253, 3.838, 10.998], [0.268, 4.088, 5.618], [0.856, 7.983, 5.719], [7.821, 5.284, 23.164], [8.924, 8.803, 19.39], [1.276, 3.531, 22.788], [5.881, 1.856, 15.91], [7.818, 1.785, 23.16], [-0.195, 10.532, 21.403], [9.191, 8.782, 21.689], [0.98, 1.788, 19.403], [6.363, 8.761, 19.377], [-0.197, 3.534, 21.401], [4.889, 8.727, 17.912], [0.643, 10.608, 17.499], [8.206, 3.134, 17.533], [2.528, 10.539, 21.205], [1.111, 8.858, 19.171], [1.277, 10.532, 22.79], [1.277, 7.031, 22.784], [6.528, 7.032, 22.792], [2.6, 2.033, 17.332], [2.213, 3.53, 19.048], [3.943, 8.784, 21.686], [2.147, 10.661, 19.001], [2.571, 8.784, 23.156], [7.438, 10.502, 19.125], [2.191, 7.126, 19.088], [3.401, 7.127, 17.366], [6.524, 3.531, 22.789], [1.156, 5.435, 19.244], [7.452, 6.97, 19.152], [-0.374, 5.443, 17.76], [0.128, 1.783, 23.216], [6.364, 5.237, 19.369], [2.571, 5.281, 23.155], [9.191, 1.782, 21.689], [10.08, 1.816, 17.881], [5.38, 8.786, 23.217], [5.053, 3.531, 21.398], [3.626, 1.816, 19.521], [8.822, 1.77, 19.569], [3.168, 4.309, 17.352], [4.716, 1.532, 17.681], [2.53, 7.034, 21.2], [3.705, 8.642, 19.559], [5.056, 7.034, 21.402], [3.938, 1.781, 21.689], [0.13, 5.285, 23.214], [8.343, 6.832, 14.507], [7.779, 10.532, 21.205], [6.526, 10.532, 22.789], [9.189, 5.283, 21.689], [7.821, 8.782, 23.162], [7.219, 3.366, 19.239], [0.13, 8.78, 23.215], [4.828, 5.303, 17.898], [10.042, 8.93, 17.658], [9.284, 9.216, 15.562], [9.468, 4.77, 15.949], [6.046, 10.401, 17.491], [8.915, 5.344, 19.416], [7.778, 7.032, 21.206], [-0.194, 7.032, 21.395], [5.379, 5.282, 23.213], [0.52, 3.637, 17.817], [0.727, 7.17, 17.344], [3.942, 5.282, 21.684], [5.377, 1.782, 23.215], [2.524, 3.528, 21.202], [2.57, 1.784, 23.164], [3.697, 5.342, 19.576], [7.775, 3.536, 21.205], [3.571, 10.272, 17.581], [5.057, 10.533, 21.396], [5.635, 3.438, 17.794], [8.211, 2.596, 15.03], [3.915, 2.415, 13.039], [5.978, 6.99, 17.68], [2.66, 1.753, 12.093], [6.908, 3.35, 16.13], [0.798, 7.539, 14.712], [8.614, 10.711, 17.462], [9.945, 3.759, 13.516], [2.233, 4.612, 11.583], [7.318, 10.493, 15.516], [8.556, 7.063, 17.37], [5.176, 9.113, 13.163], [7.224, 6.884, 15.893], [9.679, 8.046, 14.222], [2.182, 6.834, 15.646], [1.626, 10.47, 11.462], [7.42, 10.391, 12.826], [6.22, 1.61, 19.34], [6.332, 5.141, 15.96], [6.443, 8.489, 15.738], [2.127, 3.287, 15.97], [3.285, 2.878, 14.742]]}, "notes_on_the_results": {"known_limit": "Where our DFT code holds a lanthanide's 4f shell in the core, it uses pslibrary's PAW files with an added f projector. That projector was set by agreement with VASP, so a repeat in VASP isn't wholly independent. "}, "run_times": ["melt and quench of 2 cells with the learned potential PET-MAD, 64 runs (167 atoms): 2,048 to 5,146 s each on 4 vCPUs (AMD EPYC, Intel Xeon).", "r²SCAN relaxation in our DFT code, 127 runs (167 atoms): 100 to 1,174 s each on 16 vCPUs (AMD EPYC, Intel Xeon).", "HSE06 single point in our DFT code, 4 runs (167 atoms): 507 to 1,115 s each on 16 vCPUs (AMD EPYC, Intel Xeon)."]}